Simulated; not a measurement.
{"formula": "Ba(OH)Br", "space_group": "P6_3mc", "property": "electric field gradients and quadrupole couplings", "method": {"name": "r²SCAN", "program": "dft", "known_error": "In our tests on 74 crystals, 83 quadrupole couplings of various elements lay typically 10% from the measured ones, and within 25% four times in five, though small ones can be far off."}, "notes": ["The gradients are for atoms at rest. Vzz is the tensor's principal value of largest size. A coupling is the size of eQVzz/h, for the isotope's tabulated quadrupole moment Q (Stone, IAEA, INDC(NDS)-0833, 2021).", "Our tests had no ²H. Where water or a CH₃, NH₃ or NH₄ group turns, a measured coupling is an average, and can be far smaller.", "The remaining notes are on the crystal's structure and ground state.", "The gap in r²SCAN is typically 20 to 30% too narrow, by our tests."], "caution": "The crystal's structure or ground state is in some doubt; see the notes after the results.", "values": {"sites": {"Ba": {"Vzz_1e21_V_per_m2": 10.0, "asymmetry": 0.0, "isotope": "137Ba", "quadrupole_coupling_size_MHz": 57.1, "highest_NQR_line_MHz": 28.5}, "O": {"Vzz_1e21_V_per_m2": 12.9, "asymmetry": 0.0, "isotope": "17O", "quadrupole_coupling_size_MHz": 8.0, "highest_NQR_line_MHz": 2.4}, "H": {"Vzz_1e21_V_per_m2": 4.41, "asymmetry": 0.0, "isotope": "2H", "quadrupole_coupling_size_MHz": 0.305, "highest_NQR_line_MHz": 0.228}, "Br": {"Vzz_1e21_V_per_m2": 3.53, "asymmetry": 0.0, "Vzz_axis": "along c (towards a neighbouring Ba)", "isotope": "79Br", "quadrupole_coupling_size_MHz": 26.3, "highest_NQR_line_MHz": 13.2}}}, "structure": {"cell": {"a": 4.477, "c": 10.965}, "sites": [["Ba", "2b", "1/3", "2/3", 0], ["O", "2a", 0, 0, 0.0598], ["H", "2a", 0, 0, 0.148], ["Br", "2b", "1/3", "2/3", 0.3047]], "relaxed_in": "r²SCAN", "starting_structure": "a calculated one from the Open Quantum Materials Database"}, "ground_state": {"method": "r²SCAN", "program": "dft", "energy_above_hull_meV_per_atom": 18, "magnetic_order": "none"}, "notes_on_the_results": {"notes": ["By Löwdin's projections, Br's p orbital along the axis of Vzz holds 1.79 electrons, and the two across it 1.85 each on average. These counts move charge from anions to cations, so they compare only between sites with like neighbours, and to about 0.03 electron. In our tests an imbalance of under 0.2 electron followed the gradient poorly.", "The remaining notes are on the crystal's structure and ground state.", "The crystal lies 18 meV per atom above another structure of this formula, one from the Materials Project in space group Pnma."]}, "run_times": {"this_property": ["r²SCAN single point with electric field gradients (8 atoms, 324 k-points): 9 s on 4 vCPUs (Intel Xeon).", "r²SCAN single point (8 atoms, 324 k-points): 11 s on 4 vCPUs (Intel Xeon).", "Together these used 80 vCPU-seconds."]}}